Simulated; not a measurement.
{"formula": "C28H12F4N4O2S2", "space_group": "P-1", "property": "Bader charges", "method": {"name": "r²SCAN+rVV10, with Bader's analysis of the density", "program": "our DFT code", "known_error": "In our tests on over 100 crystals, our DFT code's and VASP's mean charges of an element differed by 0.01 e in the median, and by about 0.3 e at most, in perchlorates, where our DFT code's match a calculation with all the electrons."}, "notes": ["Sites are numbered by element in the order of the structure's list, and are given only where an element's atoms differ by 0.05 e or more.", "A Bader charge is not an oxidation state: in a salt it's usually smaller, and in an alloy it also counts how the atoms share the space.", "Our own script averages the atoms' charges, and gives any maximum of the density on a bond between two like atoms of a non-metal or metalloid to those atoms."], "caution": "The crystal's structure or ground state is in some doubt; see the notes after the results.", "structure": {"cell": {"a": 6.832, "b": 7.852, "c": 11.515, "alpha": 70.54, "beta": 84.83, "gamma": 74.28}, "sites": [["C", "2i", 0.0022, 0.2368, 0.2734], ["C", "2i", 0.0288, 0.5415, 0.6104], ["C", "2i", 0.0541, 0.5807, 0.7172], ["C", "2i", 0.0602, 0.3177, 0.4997], ["C", "2i", 0.0883, 0.3567, 0.6027], ["C", "2i", 0.1349, 0.441, 0.8281], ["C", "2i", 0.2565, 0.8968, 0.9849], ["C", "2i", 0.3349, 0.5978, 0.1358], ["C", "2i", 0.3522, 0.67, 0.2281], ["C", "2i", 0.3892, 0.4026, 0.1575], ["C", "2i", 0.4292, 0.5444, 0.3424], ["C", "2i", 0.4593, 0.5795, 0.4515], ["C", "2i", 0.4705, 0.2782, 0.2687], ["C", "2i", 0.4917, 0.3485, 0.3618], ["H", "2i", 0.1568, 0.9652, 0.0445], ["H", "2i", 0.1961, 0.9557, 0.8918], ["H", "2i", 0.307, 0.8185, 0.2145], ["H", "2i", 0.3663, 0.3541, 0.0834], ["H", "2i", 0.409, 0.9155, -0.0136], ["H", "2i", 0.485, 0.8708, 0.7166], ["O", "2i", 0.2667, 0.7021, 0.0215], ["N", "2i", 0.046, 0.0924, 0.2584], ["N", "2i", 0.1999, 0.3328, 0.9212], ["S", "2i", 0.4121, 0.7818, 0.4906], ["F", "2i", 0.1221, 0.1416, 0.5015], ["F", "2i", 0.177, 0.2163, 0.6994]], "relaxed_in": "r²SCAN+rVV10", "starting_structure": "a measured one from the Crystallography Open Database"}, "values": {"mean_charges_e": {"C": 0.3, "H": 0.08, "O": -1.15, "N": -1.22, "S": 0.28, "F": -0.67}, "charges_of_unlike_sites_e": {"C1": 0.99, "C2": 0.09, "C3": 0.22, "C4": 0.65, "C5": 0.64, "C6": 0.98, "C7": 0.44, "C8": 0.57, "C9": 0.0, "C10": -0.01, "C11": 0.02, "C12": -0.2, "C13": 0.01, "C14": -0.22, "H1": 0.06, "H2": 0.07, "H3": 0.1, "H4": 0.13, "H5": 0.04, "H6": 0.08}, "mean_basin_volumes_Å3": {"C": 9.0, "H": 6.3, "O": 14.3, "N": 22.4, "S": 24.1, "F": 14.4}}, "ground_state": {"method": "r²SCAN+rVV10", "program": "our DFT code", "energy_above_hull_meV_per_atom": 408, "magnetic_order": "none"}, "notes_on_the_results": {"notes": ["The remaining notes are on the crystal's structure and ground state.", "Its volume ends 7% smaller than in the measured structure from which it began. The calculation leaves out thermal and zero-point expansion.", "In r²SCAN+rVV10, a gap as narrow as this crystal's is often half the real one, or less."]}, "run_times": {"this_property": ["Our DFT code, r²SCAN+rVV10 single point with Bader charges (52 atoms, 90 k-points): 39 s on 16 vCPUs (AMD EPYC)."]}}